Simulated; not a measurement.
{"formula": "YRh2Au", "space_group": "P4/mmm", "property": "electric field gradients and quadrupole couplings", "method": {"name": "r²SCAN", "program": "dft", "known_error": "These runs use the DFT code's usual PAW data, as the ground state did."}, "notes": ["The gradients are for atoms at rest. Vzz is the tensor's principal value of largest size. A coupling is the size of eQVzz/h, for the isotope's tabulated quadrupole moment Q (Stone, IAEA, INDC(NDS)-0833, 2021).", "Spin–orbit coupling is left out, which can move the gradients at and beside Au. In our tests it moved some heavy elements' by next to nothing, and Bi's in Bi₂Se₃ by over half.", "The gradients are those of the magnetic state, whose order, uneven filling of the orbitals or slight distortion can give a site a gradient or an asymmetry that the structure's symmetry forbids. Where it makes a site's atoms differ, the largest is given. An NQR line leaves out the hyperfine field of that order, which would split it.", "The remaining notes are on the crystal's structure and ground state.", "The magnetic orders were compared without spin–orbit coupling, which is strong on Rh, and can change which is lowest."], "caution": "Some of these results are doubtful; see the notes after them.", "structure": {"cell": {"a": 4.17, "c": 3.938}, "sites": [["Y", "1a", 0, 0, 0], ["Rh", "2e", 0, 0.5, 0.5], ["Au", "1c", 0.5, 0.5, 0]], "relaxed_in": "r²SCAN", "starting_structure": "a calculated one from the Alexandria database"}, "values": {"sites": {"Y": {"Vzz_1e21_V_per_m2": 0.52, "asymmetry": 0.0}, "Rh": {"Vzz_1e21_V_per_m2": -4.75, "asymmetry": 0.19}, "Au": {"Vzz_1e21_V_per_m2": -14.7, "asymmetry": 0.0, "Vzz_axis": "along c", "isotope": "197Au", "quadrupole_coupling_size_MHz": 194, "highest_NQR_line_MHz": 97.0}}}, "ground_state": {"method": "r²SCAN", "program": "dft", "energy_above_hull_meV_per_atom": 52, "magnetic_order": "ferromagnetic"}, "notes_on_the_results": {"notes": ["By Löwdin's projections in the DFT code, Au's d orbitals hold 9.56 electrons, and dxy + dx²−y² − (dxz + dyz)/2 − dz² is −0.01, with z along the axis of Vzz. These counts move charge from anions to cations, so they compare only between sites with like neighbours, and to about 0.03 electron. A positive imbalance makes Vzz more positive, but uneven p orbitals, which aren't counted, often outweigh it.", "The gradient at Au is less sure than the known error says. Those of linear gold(I) were 11 to 38% too small, and those of square-planar gold(III) up to 1.9 mm/s off, most of all where the measured one is near zero.", "At Y and Rh, a coarser mesh of k-points may change the gradient by up to a quarter, or by 0.04 × 10²¹ V/m² where it is small.", "The remaining notes are on the crystal's structure and ground state.", "DFT often gives a metal weak moments that the real one lacks, so this one's may not be real."]}, "run_times": {"this_property": ["r²SCAN single point with electric field gradients (4 atoms, 14,440 k-points, spin-polarised): 38 s on 16 vCPUs (Intel Xeon).", "r²SCAN single point with electric field gradients on a coarser k-mesh as a check (4 atoms, 5,488 k-points, spin-polarised): 95 s on 4 vCPUs (Intel Xeon).", "r²SCAN single point (4 atoms, 2,904 k-points, spin-polarised): 69 s on 4 vCPUs (Intel Xeon).", "Together these used 21 vCPU-minutes."]}}